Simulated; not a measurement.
{"material": "amorphous Si₃₈As₂₉Se₃₃", "nominal_atomic_percent": {"As": 29.0, "Se": 33.0, "Si": 38.0}, "how_its_cells_were_made": "A learned potential (a NEP) cooled 6 melts of about 100 atoms (starting temperature 1200 K) at 0.7 K/ps, under 0.3 GPa, and another, PET-MAD, annealed them. VASP, in r²SCAN+rVV10 without spin, then relaxed each glass's atoms and volume at 0 K. The melts were cooled under a load, which was chosen to bring six trial glasses near their measured densities. So fast a quench leaves more disorder than a real glass has, and the composition may really crystallise or unmix.", "cell": "Number 4 of 6. One cell's values scatter about the glass's.", "atoms_in_the_cell": {"As": 30, "Se": 34, "Si": 39}, "structure": {"method": "A learned potential's quench, last relaxed in r²SCAN+rVV10 by our DFT code.", "cubic_cell_side_angstrom": 14.073, "positions_angstrom": {"As": [[3.39, 2.25, 11.22], [10.76, 2.22, 13.27], [7.02, 0.52, 8.93], [2.22, 3.77, 12.76], [2.55, 0.17, 0.39], [13.84, 3.15, 4.73], [3.22, 2.56, 3.38], [13.92, 1.37, 11.53], [13.25, 12.75, 7.89], [13.09, 1.17, 8.03], [4.3, 3.78, 0.02], [1.74, 0.9, 9.84], [3.49, 9.91, 11.54], [3.72, 6.99, 0.44], [7.11, 10.69, 10.68], [0.74, 13.63, 3.49], [3.82, 7.56, 10.71], [8.11, 8.86, 3.08], [11.17, 1.93, 6.67], [5.89, 9.62, 2.26], [0.66, 5.95, 8.78], [12.4, 13.51, 3.95], [13.87, 13.06, 12.14], [6.15, 12.19, 13.97], [12.81, 8.84, 12.37], [7.21, 1.5, 12.69], [2.18, 12.77, 10.89], [0.72, 7.41, 12.43], [1.78, 13.79, 5.75], [9.67, 0.07, 6.73]], "Se": [[8.39, 5.7, 5.62], [9.95, 8.72, 7.04], [10.33, 6.21, 13.72], [0.95, 9.77, 9.34], [13.31, 4.72, 0.99], [11.79, 5.43, 6.9], [1.02, 7.37, 2.13], [5.78, 5.94, 3.49], [4.19, 12.48, 8.98], [9.96, 7.47, 10.23], [9.64, 11.27, 8.91], [13.78, 8.85, 6.15], [6.74, 10.99, 6.14], [6.87, 7.94, 8.45], [5.75, 0.74, 5.52], [8.25, 12.74, 3.25], [4.45, 5.39, 7.91], [9.71, 2.68, 9.73], [2.41, 3.0, 7.35], [1.82, 5.89, 4.97], [12.52, 4.94, 11.34], [1.68, 10.66, 0.46], [4.21, 12.72, 3.23], [12.81, 10.31, 2.61], [2.16, 10.02, 4.16], [6.61, 4.34, 10.72], [3.92, 8.92, 6.8], [11.17, 7.34, 3.73], [10.42, 2.55, 3.05], [6.0, 6.76, 13.64], [11.81, 13.45, 1.61], [9.88, 12.81, 12.6], [6.33, 1.28, 1.79], [8.78, 9.5, 13.82]], "Si": [[12.9, 9.97, 10.21], [6.19, 13.8, 3.51], [5.76, 13.74, 12.28], [6.05, 12.81, 10.17], [12.18, 9.23, 4.53], [5.52, 3.02, 12.21], [2.47, 8.82, 13.39], [0.94, 1.94, 3.1], [10.98, 12.23, 7.22], [4.57, 7.66, 2.59], [5.59, 10.35, 12.52], [10.53, 10.55, 5.58], [6.2, 8.78, 6.42], [0.7, 1.77, 6.4], [1.5, 7.69, 10.19], [12.67, 12.35, 10.23], [11.97, 1.73, 4.48], [11.55, 8.49, 8.93], [8.35, 10.79, 4.52], [2.31, 5.31, 7.15], [2.57, 7.78, 3.84], [11.69, 4.32, 13.44], [0.89, 9.62, 2.32], [4.09, 1.75, 1.32], [6.55, 8.92, 0.02], [7.1, 7.39, 4.66], [10.4, 12.91, 10.36], [10.36, 6.75, 5.75], [11.46, 6.89, 11.87], [3.49, 0.12, 12.33], [3.67, 0.51, 4.54], [9.36, 0.5, 9.07], [4.64, 7.57, 8.51], [11.6, 1.65, 1.25], [13.05, 7.2, 7.65], [8.07, 11.41, 12.71], [7.6, 2.23, 10.47], [1.07, 1.83, 13.54], [13.77, 2.49, 1.21]]}}, "density": {"method": "The volume that VASP's r²SCAN+rVV10 gave after the learned potential's quench.", "known_error": "It was about 4% under the measured density in 32 chalcogenide glasses and films.", "g_per_cm3": 3.59}, "thermal_conductivity": {"method": "Calculated by the harmonic theory of Allen and Feldman, in r²SCAN+rVV10 without spin, by our plane-wave PAW DFT code. That relaxed the cell's atoms again at its volume, to 0.003 eV/Å, and found its force constants by perturbation theory, at 300 eV and Γ. They were interpolated to 4×4×4 wavevectors, with the long-ranged forces of the Born charges. A mode's diffusivity sums its couplings to the others by the heat flux, and we gave that sum's delta function a Gaussian's standard deviation of 0.57 meV, which is four spacings of the lower half of the modes. The modes have Bose–Einstein statistics, and the structure is frozen at every temperature. Anharmonicity, the long free paths of sound waves, any electrons' heat and a film's interfaces are left out.", "known_error": "It usually reads low, and it failed its check on changes. For about 35 chalcogenide glasses and films at room temperature, it gave a median of about 0.75 of the measured value, and 0.6 to 1.15 for eight in ten. Most bulk selenides read about 0.7, as did Ge₂Sb₂Te₅, the best-measured film, while one laboratory's films and two Te-rich glasses mostly read high. It followed the changes among bulk Ge–Ga–Se glasses, but among like tellurides it did worse than assuming none. Other temperatures are unchecked, and many such glasses soften or crystallise below 600 K.", "at_300_k_w_per_m_k": 0.168, "along_x_y_and_z_at_300_k_w_per_m_k": [0.18, 0.127, 0.196], "by_temperature_w_per_m_k": {"100 K": 0.136, "150 K": 0.152, "200 K": 0.16, "250 K": 0.165, "300 K": 0.168, "400 K": 0.171, "500 K": 0.173, "600 K": 0.174}}, "dielectric_response": {"method": "Perturbation theory in r²SCAN+rVV10 by our DFT code, on one shifted k-point, with the ions' part from the harmonic modes at Γ. One soft mode can dominate that part in a cell.", "known_error": "These weren't checked against measurements, and defect levels in a quenched cell's gap can inflate them. In 99 chalcogenide cells the electronic constant was a median 6% above that of a method in VASP, and the static one 9%. In this cell, the program warned that the k-points may be too few for this response.", "electronic_dielectric_constant": 7.23, "static_dielectric_constant": 9.2, "mean_born_charges_e": {"As": -0.46, "Se": -1.38, "Si": 1.56}}, "run_times": ["r²SCAN+rVV10 relaxation, perturbation theory with a field and Allen–Feldman sums in our DFT code (103 atoms): 724 s on 16 vCPUs (AMD EPYC)."]}